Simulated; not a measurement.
{"film": "organosilicate glass (SiCOH) with CH₂ as a quarter of its bridges", "gas": "N₂", "method": "Plane-wave PAW DFT in VASP 6.6.1, at Γ, in fixed periodic cells with one neutral molecule or atom of the gas. The learned potential PET-MAD-S 1.6, with D3, proposed the sites and paths, and chose the optimiser's steps. Any structure here was then relaxed on r²SCAN+rVV10's own forces, with a cutoff of 400 eV and VASP's standard PAW datasets for most non-metals. Those settings also gave the vibrations, and leave multiple bonds such as N₂'s about 1% too long. Energies are single points at those structures, with more accurate datasets and a cutoff of 600 eV, in r²SCAN+rVV10, rev-vdW-DF2, PBE0-D3(BJ) and r²SCAN. The last lacks long-range dispersion, and any of them may prefer another site or path than the first's. Spin is assumed to be absent. Energies have no zero-point or thermal term, unless they say so.", "cells": "The film is modelled by 5 periodic cells, with no surface, which were chosen from 12 for a low energy and a wide gap. Each was built from chosen groups, with no dangling bond, by Wooten, Winer and Weaire's bond switching on our own rough springs, at a chosen 1.75 g/cm³, so its chemistry is assumed, and a deposited film has more defects. The learned potential PET-MAD-S 1.6 then relaxed each, with or without a brief anneal, and kept whichever of 50 or more local disturbances lowered it, and r²SCAN+rVV10 relaxed it to zero stress. This case tried 5 of them, with their atoms relaxed again in VASP.", "check_against_measurements": "This case has no verdict of its own. r²SCAN+rVV10's medians, with zero-point energy, were compared with measurements by marks that were set beforehand. Plain, melt-quenched amorphous SiO₂ passes, against silica glass. For He, Ne, H₂, O₂, Ar and N₂ the barriers to diffusion are off by 0.11 eV (14%) on average, and the permeabilities, at 200 to 1,000 °C, by a factor of 5. With Kr too, the permeabilities' activation energies are off by 0.16 eV (19%). Ar's barriers are too high, and O₂'s and N₂'s too low. SiO₂ of ordinary density that was built by bond switching is too open: its permeabilities are about 30 times too high, and their activation energies just miss their mark of 25%. A looser set of four barriers to diffusion, whose real films may differ from these cells, is off by 44%, and misses its mark of 35%. He's in amorphous ZrSiO₄ is within 1%, and water's is too low by under 10% in SiO₂ and by about a quarter in porous SiCOH, but H₂'s in hydrogenated carbon is six times too high. Against membranes that probably have pores or defects, with no mark, the activation energies of He and H₂ in SiC:H are six to eight times too high, and in the most methylated SiCOH, He's is about 20% too high and CO₂'s a third of the measured one. So a deposited film may pass a gas far more easily than these cells do.", "known_errors": "These are of the barrier to permeation in r²SCAN+rVV10, with percentages of the values' mean size. A case's cells scatter by 0.42 eV (37%) on average, as a standard deviation, so a median of five is itself rough. In cells of 22 films, nearly all of light elements, eight k-points or single points in a second code (our DFT code) each moved it by under 0.01 eV (under 1%) on average. Relaxing at the final settings moved it by 0.02 eV (1%), mostly through one cell that fell by a fifth. In the learned potential, eight copies of the cell with one molecule lowered it by 0.04 eV (3%) on average, and by up to 0.12 eV, in the 20 that converged. A harder search from another seed gave the same value, to 0.03 eV, in 24 of 28 cells, a lower one in two, a higher one in one, and no path in one. ", "film_alone": {"atoms_in_a_cell": {"Si": 32, "C": 16, "O": 48, "H": 32}, "density_g_per_cm3": 1.84, "median_gap_at_Γ_eV": {"r²SCAN+rVV10": 5.43, "rev-vdW-DF2": 4.61, "PBE0-D3(BJ)": 7.08, "r²SCAN": 5.59}}, "definitions": "A cell's path is the lowest that was found on which the gas can go on without end, in any one direction, through the periodic film. A window is a narrow place between two voids, and a top is a maximum of the energy along a path. The barrier to permeation is the highest top's energy minus the free gas's, and is negative where the whole path lies below that. The barrier to diffusion is that top's energy minus the cell's lowest site's, for a gas that has come to equilibrium among the sites. The gas has to stay whole, with no new covalent bond, though it may bind to a metal's ion, and H₂O, NH₃, HF and H₂ to any cation. Nothing here includes pinholes, cracks, grain boundaries, pores wider than a cell or transport after a reaction, any of which can carry far more in a real film. The potential searched the windows, dropping any hop in which the gas reacts, and it alone shows that a path joins up. DFT converged those of its tops that could be the highest, and their rivals, and then relaxed to both sides of the highest. A ring is a loop of the film's bonds at that top. The gas is followed in straight lines from the top to the minima on both sides, and may cross the smallest ring well before or after the top, which counts only if that ring is still whole. A larger ring is also named if one was found around the gas at the top. A top's lowest vibration is taken for the one along the path, and is left out. The gas's vibrations are harmonic, with the film held. One whose force constant is negative or under 0.05 eV/Å² is listed as soft, and is raised to that wherever it's used. The film's strain energy is that of its atoms as they stand, with the gas taken away, minus the relaxed film's. Two of the film's atoms count as bonded up to 0.33 Å beyond their covalent radii's sum, but not a metal to a metal, Si or Ge, nor two cations that only share an edge. A bond is listed as broken or made only if their distance also changes by more than 0.5 Å.", "cells_with_a_value": 5, "median_barrier_to_permeation_eV": {"r²SCAN+rVV10": 0.53, "rev-vdW-DF2": 0.69, "PBE0-D3(BJ)": 0.57, "r²SCAN": 0.78}, "methods_with_dispersion_agree_on_that": {"on_the_sign": true, "spread_eV": 0.16, "as_a_percent_of_r²SCAN+rVV10's": 30}, "median_barrier_to_diffusion_eV": {"r²SCAN+rVV10": 0.79, "rev-vdW-DF2": 0.95, "PBE0-D3(BJ)": 0.85, "r²SCAN": 0.83}, "r²SCAN+rVV10's_medians_with_the_gas's_zero-point_energy_eV": {"permeation": 0.57, "diffusion": 0.81}, "rough_permeability": {"about": "By transition-state theory at each cell's highest top alone: (kT/h) × (q_top/q_gas) × exp(−E/kT) × L²/(3V) ÷ RT. E is the barrier to permeation with no zero-point energy, L the path's repeat and V the cell's volume. q_top is the partition function of the gas's vibrations there, less the lowest, and q_gas the free ideal gas's in a unit volume, both from the bottoms of their wells. Every method takes r²SCAN+rVV10's vibrations. For a dilute gas, the flux through a film is this times the difference in pressure, divided by the thickness. It leaves out other paths and tops, tunnelling, the film's own motion and any change in the film on heating. It's therefore uncertain by a power of ten at best, and by many where the barrier is high, the film is cold or the cells differ.", "median_log10_of_mol_per_m_s_Pa": {"25 °C": {"r²SCAN+rVV10": -24.3, "rev-vdW-DF2": -27.1, "PBE0-D3(BJ)": -25.1, "r²SCAN": -28.6}, "200 °C": {"r²SCAN+rVV10": -20.7, "rev-vdW-DF2": -22.4, "PBE0-D3(BJ)": -21.1, "r²SCAN": -23.4}, "400 °C": {"r²SCAN+rVV10": -18.8, "rev-vdW-DF2": -20.0, "PBE0-D3(BJ)": -19.2, "r²SCAN": -20.7}}, "r²SCAN+rVV10's_in_each_cell": {"25 °C": [-31.5, -24.3, -18.6, -23.5, -33.9], "200 °C": [-25.5, -20.7, -17.0, -20.4, -26.9], "400 °C": [-22.3, -18.7, -16.1, -18.8, -23.3]}}, "by_cell": {"cell 1": {"search": "The potential tried 73 windows and relaxed 35 hops among 43 sites, in 27,039 force calls. The path repeats after 12.0 Å. DFT was run at 1 of its 4 tops, and at 2 of rival paths.", "highest_top": {"energy_above_the_free_gas_eV": {"r²SCAN+rVV10": 0.91, "rev-vdW-DF2": 1.01, "PBE0-D3(BJ)": 0.97, "r²SCAN": 1.16}, "r²SCAN+rVV10": {"it_is": "the highest of a few structures that were relaxed across the path, as no saddle converged near the proposed one", "zero-point_energy_above_the_free_gas's_eV": 0.05, "gas's_wavenumbers_per_cm": [160, 190, 240, 270, 2490], "gas's_bonds_Å": [1.112], "nearest_contacts_Å": "N···H 2.38, N···H 2.38, N···O 2.54, N···O 2.68, N···O 2.85, N···C 2.88", "gas's_Bader_charge": -0.03, "from_its_centre_to_the_untouched_film's_nearest_atom_Å": 1.53, "film's_largest_move_Å": "H 1.06", "film's_strain_energy_eV": 0.56, "film's_bonds_changed": "none", "gas's_atoms_from_its_centre_Å": "N -0.10 -0.43 -0.34; N 0.10 0.43 0.34", "film's_atoms_within_4_Å_of_that_centre": "H 1.73 0.09 -1.77; H -2.13 0.90 1.02; O 2.33 -0.48 1.13; O -0.68 1.83 -1.81; O 0.33 -1.94 2.04; C -2.76 0.74 0.13; Si 1.81 -1.97 1.40; O -2.19 -1.85 1.10; Si -2.19 1.93 -1.22; O 1.71 -2.79 -0.01; Si -3.11 -1.08 0.00; C 1.80 0.66 -2.70; H -2.18 -1.17 -2.30; Si 0.76 2.17 -2.47; Si -1.05 -2.78 1.78; O 3.19 1.63 -0.18; Si 3.63 0.38 0.70; O 1.53 3.18 -1.42; C -2.98 -1.69 -1.77; H -3.73 1.17 0.41"}}, "barrier_to_diffusion_eV": {"r²SCAN+rVV10": 1.2, "rev-vdW-DF2": 1.29, "PBE0-D3(BJ)": 1.27, "r²SCAN": 1.23}, "the_step_across_that_top_in_r²SCAN+rVV10": {"gas's_move_Å": 5.6, "film's_largest_move_Å": 0.6, "smallest_ring_found_that_the_gas_passes_through": "Si₇CO₆", "top_above_the_minima_on_its_two_sides,_at_the_relaxations'_settings_eV": [0.46, 1.15]}}, "cell 2": {"search": "The potential tried 71 windows and relaxed 16 hops among 14 sites, in 19,785 force calls. The path repeats after 16.3 Å. DFT was run at 1 of its 4 tops, and at 0 of rival paths.", "highest_top": {"energy_above_the_free_gas_eV": {"r²SCAN+rVV10": 0.53, "rev-vdW-DF2": 0.69, "PBE0-D3(BJ)": 0.57, "r²SCAN": 0.78}, "r²SCAN+rVV10": {"it_is": "a converged saddle", "zero-point_energy_above_the_free_gas's_eV": 0.04, "gas's_wavenumbers_per_cm": [100, 120, 230, 250, 2490], "gas's_bonds_Å": [1.112], "nearest_contacts_Å": "N···H 2.45, N···H 2.47, N···O 2.68, N···O 2.73, N···O 2.74, N···C 2.90", "gas's_Bader_charge": -0.02, "from_its_centre_to_the_untouched_film's_nearest_atom_Å": 1.65, "film's_largest_move_Å": "H 1.33", "film's_strain_energy_eV": 0.43, "film's_bonds_changed": "none", "gas's_atoms_from_its_centre_Å": "N 0.26 -0.38 -0.31; N -0.26 0.38 0.31", "film's_atoms_within_4_Å_of_that_centre": "H 1.55 2.07 0.32; O -1.27 0.81 -2.24; O -2.72 -0.52 -0.44; H 2.37 -1.52 0.17; O 1.08 0.66 2.62; C 2.86 -0.85 0.88; Si 1.82 -0.78 2.41; O -1.49 -2.78 0.28; O 0.71 -1.96 2.44; Si -2.52 -0.21 -2.03; C 2.48 2.15 -0.25; O 1.14 1.72 -2.74; H -1.13 -2.05 -2.65; Si -2.94 -1.97 0.28; Si 3.58 0.64 -0.01; Si -0.26 1.33 -3.39; H -2.77 -1.04 2.50"}}, "barrier_to_diffusion_eV": {"r²SCAN+rVV10": 0.79, "rev-vdW-DF2": 0.95, "PBE0-D3(BJ)": 0.85, "r²SCAN": 0.83}, "the_step_across_that_top_in_r²SCAN+rVV10": {"gas's_move_Å": 10.0, "film's_largest_move_Å": 0.2, "smallest_ring_found_that_the_gas_passes_through": "Si₈C₂O₆", "top_above_the_minima_on_its_two_sides,_at_the_relaxations'_settings_eV": [0.77, 0.81]}}, "cell 3": {"search": "The potential tried 71 windows and relaxed 15 hops among 51 sites, in 14,789 force calls. The path repeats after 12.0 Å. DFT was run at 1 of its 4 tops, and at 0 of rival paths.", "highest_top": {"energy_above_the_free_gas_eV": {"r²SCAN+rVV10": 0.21, "rev-vdW-DF2": 0.28, "PBE0-D3(BJ)": 0.24, "r²SCAN": 0.44}, "r²SCAN+rVV10": {"it_is": "a converged saddle", "zero-point_energy_above_the_free_gas's_eV": 0.03, "gas's_wavenumbers_per_cm": [50, 100, 160, 210, 2490], "gas's_bonds_Å": [1.112], "nearest_contacts_Å": "N···H 2.23, N···H 2.56, N···O 2.82, N···O 2.82, N···H 3.09, N···O 3.11", "gas's_Bader_charge": -0.02, "from_its_centre_to_the_untouched_film's_nearest_atom_Å": 1.72, "film's_largest_move_Å": "H 0.73", "film's_strain_energy_eV": 0.17, "film's_bonds_changed": "none", "gas's_atoms_from_its_centre_Å": "N -0.15 0.10 0.53; N 0.15 -0.10 -0.53", "film's_atoms_within_4_Å_of_that_centre": "H 1.99 0.27 1.10; H -0.64 -2.38 0.96; O -2.26 1.51 -0.71; O -2.43 -1.17 -0.92; C 2.99 0.35 0.69; Si -2.90 0.27 -1.52; H 2.14 -2.43 -0.95; H -3.02 -0.87 1.27; O -0.35 3.31 -0.91; C -1.07 -3.25 0.46; Si -1.91 -2.71 -1.10; O 2.75 0.39 -2.17; Si 3.14 1.36 -0.88; O 2.17 2.67 -0.84; Si -1.92 3.10 -0.70; O -0.96 -2.79 -2.42; H -0.20 -3.87 0.17; O -2.46 0.37 -3.07; H 3.59 0.87 1.45"}}, "barrier_to_diffusion_eV": {"r²SCAN+rVV10": 0.45, "rev-vdW-DF2": 0.55, "PBE0-D3(BJ)": 0.51, "r²SCAN": 0.52}, "the_step_across_that_top_in_r²SCAN+rVV10": {"gas's_move_Å": 7.7, "film's_largest_move_Å": 0.7, "smallest_ring_found_that_the_gas_passes_through": "Si₈O₈", "larger_ring_found_around_the_gas_at_the_top": "Si₁₂C₃O₉", "top_above_the_minima_on_its_two_sides,_at_the_relaxations'_settings_eV": [0.47, 0.36]}}, "cell 4": {"search": "The potential tried 72 windows and relaxed 28 hops among 29 sites, in 22,981 force calls. The path repeats after 11.8 Å. DFT was run at 1 of its 10 tops, and at 1 of rival paths.", "highest_top": {"energy_above_the_free_gas_eV": {"r²SCAN+rVV10": 0.44, "rev-vdW-DF2": 0.58, "PBE0-D3(BJ)": 0.5, "r²SCAN": 0.68}, "r²SCAN+rVV10": {"it_is": "a converged saddle", "zero-point_energy_above_the_free_gas's_eV": 0.05, "gas's_wavenumbers_per_cm": [160, 190, 220, 240, 2490], "gas's_bonds_Å": [1.112], "nearest_contacts_Å": "N···O 2.69, N···O 2.73, N···O 2.74, N···O 2.78, N···O 2.84, N···O 2.98", "gas's_Bader_charge": -0.01, "from_its_centre_to_the_untouched_film's_nearest_atom_Å": 2.47, "film's_largest_move_Å": "O 0.25", "film's_strain_energy_eV": 0.2, "film's_bonds_changed": "none", "gas's_atoms_from_its_centre_Å": "N -0.46 0.18 0.25; N 0.46 -0.18 -0.25", "film's_atoms_within_4_Å_of_that_centre": "O 1.08 2.44 -0.17; O 0.74 -1.27 2.24; O -1.25 -2.29 -0.85; O 1.25 1.36 2.19; O -2.31 0.00 -1.77; Si -1.59 -1.41 -2.14; O -0.70 2.07 -2.16; O -0.23 -1.13 -2.99; Si 1.62 -0.06 2.84; Si 2.02 2.37 1.14; Si 0.35 3.10 -1.44; Si -2.25 1.59 -2.20; Si -0.41 -3.59 -0.39; H 3.58 0.98 -0.07; O -0.32 -3.51 1.23; Si 0.49 -2.85 2.46; O 1.07 -3.56 -1.06"}}, "barrier_to_diffusion_eV": {"r²SCAN+rVV10": 0.68, "rev-vdW-DF2": 0.82, "PBE0-D3(BJ)": 0.75, "r²SCAN": 0.74}, "the_step_across_that_top_in_r²SCAN+rVV10": {"gas's_move_Å": 5.8, "film's_largest_move_Å": 0.5, "smallest_ring_found_that_the_gas_passes_through": "Si₇O₇", "top_above_the_minima_on_its_two_sides,_at_the_relaxations'_settings_eV": [0.56, 0.65]}}, "cell 5": {"search": "The potential tried 73 windows and relaxed 43 hops among 44 sites, in 32,476 force calls. The path repeats after 12.0 Å. DFT was run at 1 of its 4 tops, and at 2 of rival paths.", "highest_top": {"energy_above_the_free_gas_eV": {"r²SCAN+rVV10": 1.06, "rev-vdW-DF2": 1.1, "PBE0-D3(BJ)": 1.13, "r²SCAN": 1.3}, "r²SCAN+rVV10": {"it_is": "a converged saddle", "zero-point_energy_above_the_free_gas's_eV": 0.05, "gas's_wavenumbers_per_cm": [130, 190, 240, 250, 2490], "gas's_bonds_Å": [1.112], "nearest_contacts_Å": "N···H 2.25, N···H 2.30, N···H 2.33, N···H 2.36, N···O 2.68, N···H 2.80", "gas's_Bader_charge": -0.04, "from_its_centre_to_the_untouched_film's_nearest_atom_Å": 0.67, "film's_largest_move_Å": "H 2.06", "film's_strain_energy_eV": 0.66, "film's_bonds_changed": "none", "gas's_atoms_from_its_centre_Å": "N 0.05 -0.52 -0.18; N -0.05 0.52 0.18", "film's_atoms_within_4_Å_of_that_centre": "H 2.14 -0.05 0.85; H 0.12 0.50 2.42; H -0.45 -0.46 -2.43; H 0.00 -2.70 0.64; C -0.59 0.59 -2.70; O -2.50 1.38 -0.45; O 2.22 0.91 -1.72; C -0.80 0.16 2.91; H -1.61 0.76 2.49; H 2.18 1.57 1.53; C 2.81 0.80 1.07; Si 0.96 1.60 -2.51; C -0.94 -2.84 1.19; Si -2.24 1.14 -2.07; Si -1.00 -1.69 2.71; O 0.62 2.97 -1.71; O -2.66 -2.07 -0.96; Si 3.39 1.30 -0.63; H -0.79 0.58 -3.78"}}, "barrier_to_diffusion_eV": {"r²SCAN+rVV10": 1.33, "rev-vdW-DF2": 1.35, "PBE0-D3(BJ)": 1.41, "r²SCAN": 1.36}, "the_step_across_that_top_in_r²SCAN+rVV10": {"gas's_move_Å": 9.4, "film's_largest_move_Å": 0.1, "smallest_ring_found_that_the_gas_passes_through": "Si₉C₃O₆", "top_above_the_minima_on_its_two_sides,_at_the_relaxations'_settings_eV": [1.35, 1.36]}}}, "run_times": ["r²SCAN+rVV10 relaxation and vibrations of the free gas, in VASP (2 atoms): 443 s on 16 vCPUs (Intel Xeon).", "single points in r²SCAN+rVV10, then rev-vdW-DF2, then r²SCAN, then PBE0-D3(BJ), in VASP, 16 runs (2 to 130 atoms): 156 to 1,712 s each on 16 vCPUs (AMD EPYC, Intel Xeon).", "r²SCAN+rVV10 relaxation of the film alone, in VASP, 9 runs (128 atoms): 177 to 703 s each on 16 vCPUs (AMD EPYC, Intel Xeon).", "the search for sites and paths with the learned potential PET-MAD-S 1.6, 5 runs (130 atoms): 2,772 to 5,979 s each on 16 vCPUs (AMD EPYC, Intel Xeon).", "r²SCAN+rVV10 relaxation of the gas at a site, in VASP, 20 runs (130 atoms): 216 to 1,531 s each on 16 vCPUs (AMD EPYC, Intel Xeon).", "r²SCAN+rVV10 search for the saddle at a top, in VASP, 10 runs (130 atoms): 470 to 1,503 s each on 16 vCPUs (AMD EPYC, Intel Xeon).", "r²SCAN+rVV10 relaxations from both sides of the highest top, in VASP, 5 runs (130 atoms): 1,367 to 2,476 s each on 16 vCPUs (AMD EPYC).", "single points in r²SCAN+rVV10, in VASP, 10 runs (128 atoms): 204 to 482 s each on 16 vCPUs (AMD EPYC, Intel Xeon).", "r²SCAN+rVV10 vibrations of the gas in the held film, in VASP, 10 runs (130 atoms): 673 to 1,189 s each on 16 vCPUs (AMD EPYC, Intel Xeon)."]}